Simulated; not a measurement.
{"formula": "Sr3FeGe2O9", "space_group": "P-3m1", "property": "Bader charges", "method": {"name": "r²SCAN+U (U = 2.5 eV on Fe), with Bader's analysis of the density", "program": "our DFT code", "known_error": "In our tests on over 100 crystals, our DFT code's and VASP's mean charges of an element differed by 0.01 e in the median, and by about 0.3 e at most, in perchlorates, where our DFT code's match a calculation with all the electrons."}, "notes": ["Sites are numbered by element in the order of the structure's list, and are given only where an element's atoms differ by 0.05 e or more.", "A Bader charge is not an oxidation state: in a salt it's usually smaller, and in an alloy it also counts how the atoms share the space.", "Our own script averages the atoms' charges, and gives any maximum of the density on a bond between two like atoms of a non-metal or metalloid to those atoms.", "Electrons between the atoms, as in an electride, count as an atom's unless the density has a maximum there.", "The remaining notes are on the crystal's structure and ground state.", "r²SCAN+U can choose the wrong magnetic order, or give one to a crystal that really has none."], "caution": "The crystal's structure or ground state is in some doubt; see the notes after the results.", "structure": {"cell": {"a": 5.41, "c": 6.653}, "sites": [["Sr", "1a", 0, 0, 0], ["Sr", "2d", "1/3", "2/3", 0.3365], ["Fe", "1b", 0, 0, 0.5], ["Ge", "2d", "1/3", "2/3", 0.8369], ["O", "3e", 0.5, 0, 0], ["O", "6i", 0.1699, 0.8301, 0.6697]], "relaxed_in": "r²SCAN+U (U = 2.5 eV on Fe)", "starting_structure": "a calculated one from the Alexandria database"}, "values": {"mean_charges_e": {"Sr": 1.63, "Fe": 1.98, "Ge": 2.55, "O": -1.33}, "charges_of_unlike_sites_e": {"O1": -1.38, "O2": -1.3}, "mean_basin_volumes_Å3": {"Sr": 14.8, "Fe": 6.8, "Ge": 6.0, "O": 11.7}}, "ground_state": {"method": "r²SCAN+U", "program": "our DFT code", "energy_above_hull_meV_per_atom": 73, "magnetic_order": "ferromagnetic"}, "notes_on_the_results": {"notes": ["The remaining notes are on the crystal's structure and ground state.", "The ground state's Fermi level lies about 0.4 eV below a gap of about 1.7 eV, with 1 hole between them for every 15 atoms.", "The crystal comes out as a metal with its U, which suits insulators: a U favours moments, and an order of charges or orbitals that would open a gap can be missed."]}, "run_times": {"this_property": ["Our DFT code, r²SCAN+U single point with Bader charges (15 atoms, 486 k-points, spin-polarised): 22 s on 16 vCPUs (AMD EPYC)."]}}